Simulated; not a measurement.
{"material": "amorphous Si₅₇Y₂₇Al₁₆ oxide", "nominal_atomic_percent": {"Al": 5.75, "O": 64.09, "Si": 20.47, "Y": 9.69}, "how_its_cells_were_made": "The learned potential PET-MAD-S 1.6 cooled 6 melts of about 103 atoms (starting temperature 4000 to 4200 K) at 87 to 91 K/ps, with its pressure corrected to DFT's, to 45% of their starting temperature, and then to 300 K in a few ps. VASP, in r²SCAN+rVV10 without spin, then relaxed each glass's atoms and volume at 0 K. Springs kept the hot anions from pairing. So fast a quench leaves more disorder than a real glass has, and the composition may really crystallise or unmix.", "cell": "Number 4 of 6. One cell's values scatter about the glass's.", "atoms_in_the_cell": {"Al": 6, "O": 66, "Si": 21, "Y": 10}, "structure": {"method": "A learned potential's quench, last relaxed in r²SCAN+rVV10 by our DFT code.", "cubic_cell_side_angstrom": 11.142, "positions_angstrom": {"Al": [[3.16, 9.37, 8.1], [0.5, 10.33, 4.23], [7.22, 5.97, 8.73], [3.99, 0.07, 0.59], [6.85, 5.7, 3.04], [4.74, 0.69, 3.68]], "O": [[10.27, 6.48, 0.41], [9.52, 8.8, 10.31], [5.12, 5.84, 6.63], [7.17, 5.96, 4.73], [10.28, 4.24, 9.93], [2.23, 7.05, 1.48], [0.26, 0.04, 0.46], [2.8, 5.09, 3.0], [7.88, 10.95, 9.85], [10.42, 4.13, 7.25], [1.78, 3.72, 0.53], [7.26, 2.29, 10.6], [4.71, 10.9, 2.15], [0.78, 1.73, 2.84], [4.07, 3.4, 10.05], [3.69, 7.62, 3.55], [5.36, 4.93, 3.08], [0.56, 8.65, 0.49], [4.02, 3.04, 1.62], [9.98, 10.82, 3.72], [6.8, 4.27, 8.79], [1.01, 6.72, 3.78], [10.6, 6.67, 6.06], [2.74, 6.59, 10.04], [6.82, 8.7, 10.62], [9.55, 7.45, 3.85], [9.3, 8.69, 1.66], [1.23, 9.96, 2.7], [1.46, 3.19, 4.78], [10.01, 4.47, 3.75], [0.31, 8.88, 5.18], [7.09, 7.4, 2.51], [7.95, 0.66, 5.15], [7.94, 4.78, 2.11], [4.17, 5.45, 0.79], [5.73, 6.64, 9.41], [5.08, 10.31, 4.57], [3.48, 3.03, 7.5], [6.44, 1.72, 8.2], [2.73, 11.03, 8.49], [8.46, 2.35, 3.23], [7.61, 6.43, 7.08], [8.99, 9.72, 5.98], [3.72, 9.14, 6.49], [5.97, 10.48, 7.05], [1.08, 0.51, 5.18], [4.47, 8.96, 9.18], [4.57, 7.89, 0.4], [2.17, 5.57, 7.82], [10.47, 10.61, 8.22], [5.96, 1.86, 3.99], [8.68, 6.29, 9.54], [2.71, 10.03, 0.45], [8.87, 2.44, 8.57], [8.12, 9.0, 8.24], [7.76, 9.52, 3.62], [1.71, 8.3, 8.26], [3.0, 1.36, 10.98], [6.01, 8.16, 5.55], [5.48, 0.37, 10.78], [0.47, 2.36, 8.61], [10.05, 3.19, 1.49], [3.22, 1.4, 3.94], [7.88, 0.39, 1.21], [0.09, 6.61, 9.14], [7.78, 3.25, 5.58]], "Si": [[3.15, 2.97, 0.18], [2.47, 6.73, 3.07], [10.28, 3.28, 8.61], [1.68, 1.66, 4.22], [8.08, 9.31, 9.8], [5.19, 9.54, 6.03], [8.45, 8.2, 2.92], [6.35, 6.61, 6.0], [1.67, 6.77, 8.78], [1.25, 10.0, 1.1], [10.98, 7.42, 4.7], [10.22, 8.12, 0.46], [3.36, 6.78, 0.38], [9.05, 3.77, 2.62], [4.15, 4.56, 2.16], [5.4, 8.08, 10.1], [7.31, 2.77, 9.05], [7.43, 2.13, 4.52], [10.1, 5.83, 10.06], [8.68, 10.45, 4.62], [7.07, 0.72, 11.03]], "Y": [[4.3, 4.88, 8.38], [7.95, 0.03, 7.49], [9.04, 5.0, 5.74], [4.29, 1.44, 8.76], [5.28, 8.88, 2.92], [0.82, 3.89, 2.51], [10.27, 8.65, 7.48], [9.92, 0.99, 1.84], [1.54, 3.62, 6.87], [0.82, 0.34, 9.41]]}}, "density": {"method": "The volume that VASP's r²SCAN+rVV10 gave after the learned potential's quench.", "known_error": "It was 4% from the measured density (root mean square) in 45 oxide glasses and dense films.", "g_per_cm3": 3.24}, "thermal_conductivity": {"method": "Calculated by the harmonic theory of Allen and Feldman, in r²SCAN+rVV10 without spin, by our plane-wave PAW DFT code. That relaxed the cell's atoms again at its volume, to 0.003 eV/Å, and found its force constants by perturbation theory, at 500 eV and Γ. They were interpolated to 4×4×4 wavevectors, with the long-ranged forces of the Born charges. A mode's diffusivity sums its couplings to the others by the heat flux, and we gave that sum's delta function a Gaussian's standard deviation of 1.3 meV, which is four spacings of the lower half of the modes. The modes have Bose–Einstein statistics, and the structure is frozen at every temperature. Anharmonicity, the long free paths of sound waves, any electrons' heat and a film's interfaces are left out.", "known_error": "It usually reads low, and it failed its check on films. For about 55 bulk oxide glasses at room temperature, it gave a median 0.8 of the measured value, and 0.65 to 1.1 for eight in ten. About a quarter of those were measured as diffusivities, which we multiplied by our own heat capacities. For 19 oxide and nitride films the median was 0.8 too, but that range was 0.5 to 1.6, and it predicted the changes between one laboratory's films no better than assuming none. In–Zn and In–Ga–Zn oxides read 0.45 to 0.75, and no oxide of Hf or Zr could be checked. Other temperatures are nearly unchecked, and the cold values can be much lower still, as Si₃N₄'s was at 100 K.", "at_300_k_w_per_m_k": 0.799, "along_x_y_and_z_at_300_k_w_per_m_k": [0.941, 0.814, 0.642], "by_temperature_w_per_m_k": {"100 K": 0.418, "150 K": 0.566, "200 K": 0.669, "250 K": 0.743, "300 K": 0.799, "400 K": 0.875, "500 K": 0.922, "600 K": 0.952}}, "dielectric_response": {"method": "Perturbation theory in r²SCAN+rVV10 by our DFT code, on a shifted 2×2×2 mesh, with the ions' part from the harmonic modes at Γ. One soft mode can dominate that part in a cell.", "known_error": "These weren't themselves checked against measurements. In 356 oxide cells both constants were a median 2% above those of a method in VASP, whose static constant erred by about 25% against measured oxides. That one was 1.6 to 1.8 times too high for five of nine films with much La or Zr, and only 0.4 to 0.6 of the four highest measured constants, those of Nb₂O₅, SrTa₂O₆, LaLuO₃ and a bismuth borate.", "electronic_dielectric_constant": 2.71, "static_dielectric_constant": 7.46, "mean_born_charges_e": {"Al": 2.75, "O": -1.81, "Si": 3.18, "Y": 3.6}}, "run_times": ["r²SCAN+rVV10 relaxation, perturbation theory with a field and Allen–Feldman sums in our DFT code (103 atoms): 476 s on 16 vCPUs (AMD EPYC)."]}